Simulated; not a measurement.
{"formula": "Ag2HgSiTe2Se2", "space_group": "C2", "property": "refractive index and optical absorption", "method": {"name": "r²SCAN+rVV10 by independent particles, moved to HSE06's gap, without excitons, local fields, phonons or spin–orbit coupling", "program": "dft", "known_error": "In our tests on 54 crystals with direct gaps over 1.2 eV, it missed the refractive index measured below the gap by 3% on average, while Abbe numbers were about a quarter too high, and absorption near the edge was often only half the measured."}, "notes": ["If p, d or f levels of Hg and Te form a band edge, spin–orbit coupling mixes them, which can shrink the spread between polarisations.", "The onsets share the error of HSE06's gap. In our tests on 80 compounds of Cu or Ag, HSE06 missed the measured gap by 0.35 eV on average, and was usually too narrow.", "The remaining notes are on the crystal's structure and ground state.", "r²SCAN+rVV10 puts Cu's and Ag's filled d levels too high, so such a compound's gap is typically 0.6 to 1.1 eV too narrow, and can close.", "With spin–orbit coupling a gap in r²SCAN+rVV10 is usually too narrow, so it needn't be nearer the real one than the gap without."], "caution": "Some of these results are doubtful; see the notes after them.", "values": {"refractive_index_at_long_wavelengths": 3.05, "electronic_permittivity": 9.31, "refractive_index_at_589_nm": 3.38, "refractive_index_at_589_nm_by_polarisation": {"at 40° from c": 3.22, "along b": 3.32, "at 15° from a": 3.59}, "birefringence_at_long_wavelengths": 0.035, "birefringence_at_589_nm": 0.365, "abbe_number": null, "onset_of_direct_absorption_at_1_per_μm_eV": 1.11, "onset_above_band_gap_eV": 0.1, "onset_of_direct_absorption_at_10_per_μm_eV": 1.91, "direct_absorption_at_589_nm_per_μm": 12, "efficiency_of_an_ideal_solar_cell_0.5_μm_thick_by_direct_absorption_percent": 28.9}, "structure": {"cell": {"a": 13.377, "b": 6.056, "c": 6.024, "beta": 115.11}, "sites": [["Ag", "4c", 0.2454, 0, 0.292], ["Hg", "2a", 0, 0.609, 0], ["Si", "2b", 0, 0.0854, 0.5], ["Te", "4c", 0.1346, 0.8299, 0.8264], ["Se", "4c", 0.1062, 0.2772, 0.3553]], "relaxed_in": "r²SCAN+rVV10", "starting_structure": "a calculated one from the Open Quantum Materials Database"}, "ground_state": {"method": "r²SCAN+rVV10", "program": "dft", "energy_above_hull_meV_per_atom": 67, "magnetic_order": "none"}, "notes_on_the_results": {"notes": ["Every transition is moved up by 0.43 eV, which makes the least direct gap 1.01 eV, as in HSE06. That is also its band gap.", "The transition across r²SCAN+rVV10's least direct gap, at Γ, is allowed: its Kane energy 2|p|²/m is 1.68 eV, as a mean over polarisations. Another strong transition lies only 0.13 eV higher, and isn't counted.", "Some polarisation reaches 1 per μm at 1.03 eV, and at 1.33 eV all of them do, a spread of 0.30 eV. The first polarisation lies at 38° from c and the last at 12° from a, 89° apart.", "Up to 8 eV, the mean ε₂, smoothed, has peaks of 9.5 at 3.4 eV and 9.6 at 4.7 eV.", "Light of 589 nm lies above the direct gap, so the index there is the real part of a complex one, which we haven't tested and which can change fast with the wavelength. The mean index rises by 0.0513 from 656 to 486 nm, for an Abbe number of 46.4, which doesn't count, since the crystal absorbs at or near those wavelengths.", "Sunlight (AM1.5G) offers 47.7 mA/cm² above the band gap of 1.01 eV, of which a film 500 nm thick on a mirror, with no reflection at its front, absorbs 43.8. With only the radiative loss of a perfect absorber with that gap, a film's efficiency would be 28.9%.", "Spin–orbit coupling, which is left out, narrows the least direct gap by 0.15 eV, and may move the onsets by as much."]}, "run_times": {"this_property": ["HSE06 single point with band energies (8 atoms, 75 k-points, bands at 3 k-points): 33 s on 16 vCPUs (AMD EPYC).", "HSE06 single point (8 atoms, 75 k-points): 64 s on 16 vCPUs (AMD EPYC).", "r²SCAN+rVV10 single point with independent-particle optics, 2 runs (8 atoms, 147 k-points): 39 s (1 k-point for the optics, 13 empty bands) and 17 min (40 empty bands) on 4 vCPUs (AMD EPYC).", "Together these used 97 vCPU-minutes."]}}